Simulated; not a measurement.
{"title": "Selective deposition: binding and first reactions of MoO₂Cl₂ [dichlorodioxomolybdenum] on amorphous HfO₂ with 6.7 F per nm²", "notation": "A star marks what is bound to the surface.", "series": [{"series": "Selective deposition: MoO₂Cl₂ [dichlorodioxomolybdenum] on each surface", "what_changes": "the surface"}, {"series": "Selective deposition: each precursor on amorphous HfO₂ with 6.7 F per nm²", "what_changes": "the precursor"}], "method": {"slab": "The slab was cut from a glass that the learned potential PET-MAD-S 1.6 quenched from the melt, and that r²SCAN+rVV10 relaxed to zero stress. Its lower part is held, and carries three split water molecules. That potential placed the water, and annealed the slab, and r²SCAN+rVV10 then chose among several forms. The top's F atoms took the places of the hydroxyls from four split water molecules. For this record DFT relaxed all but the 49 held atoms of the slab's 97 (Hf₂₈H₆O₅₅F₈), in a periodic cell of 11.05 by 10.82 Å at 92° (1.19 nm²) that is 30 Å high.", "dft": "Plane-wave PAW DFT, with a cutoff of 570 eV (around which the plane waves fade out), the Γ point alone, Gaussian smearing of 0.01 eV and a dipole correction. Each gas is one molecule in a box, at the same cutoff. Structures were converged on r²SCAN+rVV10's own forces, to 0.03 eV/Å unless a doubt says otherwise, by our optimiser, in which a learned potential only chooses the next point. Each energy is then a single point with a search for lower electronic states, magnetic ones included. The values in HSE06-D3(BJ), optB88-vdW, rev-vdW-DF2 and ωB97M-V are such single points on r²SCAN+rVV10's structures, and not those methods' own minima or saddles. ωB97M-V was run only where r²SCAN+rVV10 gives the slab a gap of over 1.2 eV in all the states concerned.", "search_for_poses": "Poses of the whole molecule were proposed by the learned potential PET-MAD-S 1.6.0 and another learned potential, from 208 starts and by brief heating. DFT relaxed 6 of the lowest. The bound state is the lowest that stayed whole, of those and of the reactions' own starts, and a lower one may exist.", "search_for_reactions": "The sorts of reaction were chosen by rule, from the molecule's groups and the face's sites. Each was searched with the potential PET-MAD (PET-MAD-S 1.6, learned from r²SCAN without spin), with D3(BJ) added, from many docked starts at a few sites of each kind and from the lowest poses, by climbing from half-made bonds and by driving them. A second search with a learned potential proposed further paths. DFT followed the likeliest paths of the likeliest sorts, going by their tops and by how firmly their products are held. A product is its own path's, and a lower one may lie at another site. A saddle has a negative curvature in DFT, and was followed down on both sides. No barrier was searched for between the gas, the bound state and a path's own start. A lower path, or another reaction altogether, may exist.", "warnings": "The optimiser's points go through the program's interface for dynamics, which can warn of a trajectory's energy whenever the search jumps to an unrelated structure. A real change of electronic state at a given structure shows against its single point, and is then listed as a doubt.", "states": "All of these are r²SCAN+rVV10's, unless a key names another method. An atom's number is its place in the cell, and a bonded neighbour is any atom within about 1.3 times the sum of the covalent radii, which at a saddle can be a mere contact. Energies count from the surface before the step, with any arriving gas far away. An imaginary wavenumber is from DFT's curvature along a direction that the optimiser's model gave, so its size is a lower limit. A slab's gap and edges are those of the whole thin slab at its k-points, surface states and underside included, so they aren't the material's own. Where a molecule has no bound empty level, its LUMO is a state of its box. The dipole is the whole cell's, and is positive where its positive end is on top. Lists of vibrations hold the other atoms still, and so can give a smaller imaginary one. Positions are those of the molecule and the atoms that hold it, with the vacuum along +z."}, "known_errors": ["This method's transition states missed our check against measurements: r²SCAN+rVV10 put 18 of 19, mostly of small molecules on silicon and metals, lower against the gas than experiments do, and was off by 0.38 eV on average (76% of their mean size, or 3.7 decades in a rate at 250 °C), and rev-vdW-DF2 by 0.30 eV (59%). A second check judged r²SCAN+rVV10's mean errors by pass marks that we fixed beforehand. Its measurements are mostly of small molecules, and its desorptions mostly of weakly bound ones, near 200 K. The 55 free-energy barriers to desorption from metals were 22% off, mostly too high, which passes, but is no better than guessing one value for all (rev-vdW-DF2 was 30% off, mostly too low, and misses). Without Au and Ag r²SCAN+rVV10's error is 32%, which would miss. The 31 on bare oxides and graphite were 18% off, which passes (rev-vdW-DF2 was 29% off, and misses). The 20 prefactors of desorption were 1.5 decades off, mostly too high, which only just passes, but is no better than guessing one value for all. The 16 free-energy barriers to a first reaction on metals were 26% off, mostly too low, which misses (rev-vdW-DF2 was 26% off, mostly too low, and misses). The 14 free-energy barriers to a layer's decomposition on metals were 51% off, mostly too high, which misses, and is no better than guessing one value for all (rev-vdW-DF2 was 50% off, and misses). The worst was four times too high, in a perfect layer that left its fragments no free site, and 3 more layers gave no value. The 10 chances that a precursor reacts at a collision were 4.2 decades off, too high in 8, which misses, and is no better than guessing one value for all (rev-vdW-DF2 was 4.0 decades off, too high in 8, and misses). About half of those references are our estimates from the dose that saturates a face, whereas the calculation is for its best site. The 12 chances that H₂ or CH₄ reacts at a collision with a metal were 1.6 decades off, too high in 12, which passes (rev-vdW-DF2 was 1.0 decades off, too high in 10, and passes). The 43 full layers' densities were 27% off, which misses. On metals the outcome was right for 42 of 43 molecules that react on heating, and 18 of 27 that leave whole, which misses. Another 5 of its slowest cases hadn't ended. No rate was checked for a precursor of Mo, Ru or Hf, on a native oxide, or for any precursor on a layer.", "In r²SCAN+rVV10, 39 bound states moved by 0.02 eV on average (1% of the binding), and by 0.2 eV at most. The tops of 34 fastest reactions moved by 0.11 eV (11% of the barrier): four were lower by 0.1 to 0.5 eV, and three were higher, the worst by 0.8 and 1.2 eV. Once a slower reaction's top fell by 0.5 eV, which made it the fastest. Both searches share their potentials and their rules for sites, so they can miss the same path.", "Outside the rates, energies are electronic ones, extrapolated to no smearing, with no zero-point, thermal or entropy terms and no spin–orbit coupling. They hold for this slab and coverage, and the slab's size wasn't varied for this case.", "The face is one ideal slab, without steps, defects or impurities other than any that its description names, and it carries one such molecule in each cell.", "These are calculated steps on ideal slabs, and no forecast of whether or where a film grows, even where the methods agree. A rule that we built on such steps called 22 of 50 published cases of selective deposition rightly (44%), where always saying “no selectivity” gets 25.", "The fluorinated HfO₂ slab isn't in its lowest form. The values here count from the slab as it was prepared, unless they say otherwise."], "doubts": ["This is one patch of 1.2 nm² of one glass, whose sites differ from each other and from other patches'.", "Some of these results are doubtful; see the notes after them."], "binding": {"value": {"quantity": "adsorption energy, which is negative where it binds. With its sign turned it's the barrier to desorption, if none lies in the way of adsorption", "eV": {"r²SCAN+rVV10": -1.5, "HSE06-D3(BJ)": -1.76, "optB88-vdW": -1.3, "rev-vdW-DF2": -1.14, "ωB97M-V": -1.37}, "agreement": "The slab's 5 methods with dispersion agree on the sign, and span 0.62 eV, or 41% of r²SCAN+rVV10's value."}, "relaxed_poses_above_the_lowest_in_r²SCAN+rVV10_eV": "0.00 (it reacted), 0.16, 0.20, 0.21, 0.23, 0.27. These are the relaxations' own energies, before any search for a lower magnetic state.", "held_by": "1 bond between its O and the face's Hf and 1 bond between its Mo and the face's O", "shortest_distances_Å": {"its O to the face's Hf": 2.1, "its Mo to the face's O": 2.04}, "its_most_stretched_bond": "Mo–O, by 7%", "states": {"the surface alone": {"bonded_neighbours_Å": {"Hf64": "O57 2.09, O58 2.10, O75 2.15, O68 2.22, O46 2.24, O83 2.25, F82 2.18", "O83": "Hf84 2.05, Hf69 2.17, Hf64 2.25"}, "bader_charges_e": {"Hf64": 2.75, "O83": -1.33}, "gap_eV": {"r²SCAN+rVV10": 4.34, "HSE06-D3(BJ)": 5.45}, "band_edges_from_the_vacuum_eV": {"r²SCAN+rVV10": {"highest_filled": -7.09, "lowest_empty": -2.74}, "HSE06-D3(BJ)": {"highest_filled": -7.78, "lowest_empty": -2.34}}, "dipole_e_Å": -0.4}, "the free molecule": {"bonded_neighbours_Å": {"Mo98": "O100 1.68, O99 1.68, Cl102 2.25, Cl101 2.25", "O100": "Mo98 1.68"}, "bader_charges_e": {"Mo98": 2.46, "O100": -0.75}, "homo_lumo_gap_eV": {"r²SCAN+rVV10": 4.18, "HSE06-D3(BJ)": 5.28}}, "the bound molecule": {"bonded_neighbours_Å": {"Hf64": "O58 2.01, O57 2.08, O100 2.10, O75 2.12, O46 2.15, O68 2.18", "O83": "Mo98 2.04, Hf84 2.08, Hf69 2.16", "Mo98": "O99 1.66, O100 1.79, O83 2.04, Cl101 2.26, Cl102 2.37", "O100": "Mo98 1.79, Hf64 2.10"}, "bader_charges_e": {"Hf64": 2.72, "O83": -1.29, "Mo98": 2.58, "O100": -1.01, "sum over the atoms from the gas": -0.09}, "gap_eV": {"r²SCAN+rVV10": 2.17, "HSE06-D3(BJ)": 3.21}, "dipole_e_Å": -0.93}}, "vibrations": {"method": "r²SCAN+rVV10, harmonic, with imaginary wavenumbers written as negative", "moving_atoms": "Cl2MoO3", "zero_point_energy_less_the_reactants_eV": 0.04, "wavenumbers_per_cm": [1053, 808, 621, 520, 478, 411, 342, 315, 287, 236, 223, 171, 158, 105, 91, 73, 61, 37]}, "positions_Å": "O46 2.85 10.23 12.54; O57 0.47 9.85 13.76; O58 4.14 11.11 14.68; Hf64 2.32 10.23 14.62; O68 2.87 8.16 14.24; Hf69 -1.00 8.57 14.76; O75 1.28 12.03 15.02; O83 0.67 8.30 16.11; Hf84 1.89 6.79 15.37; Mo98 0.94 9.52 17.72; O99 1.61 8.69 18.99; O100 2.32 10.02 16.70; Cl101 0.42 11.59 18.47; Cl102 -1.33 8.88 17.96"}, "reactions": [{"sort": "scission of its Mo–Cl bond", "equation": "MoO₂Cl₂ → MoO₂Cl* + Cl*, with one of the face's O pulled off it and onto the Mo in the product's settled form", "reacting_bonds": {"where_the_path's_search_began": "with the molecule's Mo brought to an O atom bonded to three Hf, and its Cl to a Hf atom bonded to one F and five O, across the bond between those", "bonds_to_form": ["Mo98–O76", "Cl101–Hf73"], "bonds_to_break": ["Mo98–Cl101"], "bonds_free_to_break_or_stay": ["O76–Hf73"]}, "outcome": "One saddle was found on the path. The product has a lower form, which a learned potential found and DFT relaxed, and the way to it wasn't calculated. The reaction energy is that form's.", "values": [{"quantity": "barrier, from the bound molecule to the highest saddle", "eV": {"r²SCAN+rVV10": 0.57, "HSE06-D3(BJ)": 0.7, "optB88-vdW": 0.53, "rev-vdW-DF2": 0.59, "ωB97M-V": 0.42}, "agreement": "The slab's 5 methods with dispersion span 0.28 eV, or 49% of r²SCAN+rVV10's value."}, {"quantity": "energy of the highest saddle, from the reactants apart", "eV": {"r²SCAN+rVV10": -0.94, "HSE06-D3(BJ)": -1.06, "optB88-vdW": -0.77, "rev-vdW-DF2": -0.54, "ωB97M-V": -0.95}, "agreement": "The slab's 5 methods with dispersion agree on the sign, and span 0.52 eV, or 55% of r²SCAN+rVV10's value."}, {"quantity": "reaction energy with all the products on the surface, from the reactants apart", "eV": {"r²SCAN+rVV10": -1.95, "HSE06-D3(BJ)": -2.12, "optB88-vdW": -1.8, "rev-vdW-DF2": -1.56, "ωB97M-V": -2.03}, "agreement": "The slab's 5 methods with dispersion agree on the sign, and span 0.56 eV, or 29% of r²SCAN+rVV10's value."}], "notes": ["In the potential, 1 of the 18 paths that were found reached the product with no saddle.", "HSE06-D3(BJ)'s values are less sure, since the program warned of the path's start (dispersion reference change)."], "states": [{"state": "the path's start", "is": "a minimum", "energy_eV": -1.0, "lengths_Å": {"Mo98–O76": 1.92, "Cl101–Hf73": 2.82, "Mo98–Cl101": 2.66, "O76–Hf73": 2.52}, "bonded_neighbours_Å": {"Hf73": "O59 1.99, O63 2.05, O66 2.10, O99 2.40, O76 2.52, O67 2.52, F77 2.10, Cl101 2.82", "O76": "Mo98 1.92, Hf60 2.22, Hf69 2.34, Hf73 2.52", "Mo98": "O100 1.71, O99 1.72, O76 1.92, Cl102 2.25, Cl101 2.66", "Cl101": "Mo98 2.66, Hf73 2.82"}, "bader_charges_e": {"Hf73": 2.71, "O76": -1.25, "Mo98": 2.58, "Cl101": -0.69, "sum over the atoms from the gas": -0.27}, "gap_eV": {"r²SCAN+rVV10": 2.6, "HSE06-D3(BJ)": 3.61}, "dipole_e_Å": -0.57, "other_bonds_since_the_reactants": "Hf73–O99 formed"}, {"state": "the saddle", "is": "a saddle", "energy_eV": -0.94, "lengths_Å": {"Mo98–O76": 1.86, "Cl101–Hf73": 2.8, "Mo98–Cl101": 3.07, "O76–Hf73": 2.67}, "angles_deg": {"Cl101–Mo98–O76": 73, "Hf73–O76–Mo98": 88, "Mo98–Cl101–Hf73": 65, "O76–Hf73–Cl101": 69}, "imaginary_wavenumber_per_cm": 58, "bonded_neighbours_Å": {"Hf73": "O59 1.99, O63 2.05, O66 2.09, O99 2.33, O67 2.56, O76 2.67, F77 2.12, Cl101 2.80", "O76": "Mo98 1.86, Hf60 2.29, Hf69 2.30, Hf73 2.67", "Mo98": "O100 1.69, O99 1.72, O76 1.86, Cl102 2.24", "Cl101": "Hf73 2.80"}, "bader_charges_e": {"Hf73": 2.71, "O76": -1.22, "Mo98": 2.58, "Cl101": -0.72, "sum over the atoms from the gas": -0.29}, "gap_eV": {"r²SCAN+rVV10": 2.59, "HSE06-D3(BJ)": 3.55}, "dipole_e_Å": -0.55, "other_bonds_since_the_reactants": "Hf73–O99 formed"}, {"state": "the path's end", "is": "a minimum", "energy_eV": -1.5, "lengths_Å": {"Mo98–O76": 1.76, "Cl101–Hf73": 2.84, "Mo98–Cl101": 4.39, "O76–Hf73": 3.29}, "bonded_neighbours_Å": {"Hf73": "O59 1.99, O63 2.05, O66 2.11, O67 2.15, O99 2.24, F77 2.15, Cl101 2.84", "O76": "Mo98 1.76, Hf60 2.46, Hf69 2.50", "Mo98": "O100 1.71, O99 1.75, O76 1.76, Cl102 2.24", "Cl101": "Hf71 2.64, Hf73 2.84"}, "bader_charges_e": {"Hf73": 2.73, "O76": -1.05, "Mo98": 2.59, "Cl101": -0.72, "sum over the atoms from the gas": -0.47}, "gap_eV": {"r²SCAN+rVV10": 2.51, "HSE06-D3(BJ)": 3.49}, "dipole_e_Å": -0.39, "other_bonds_since_the_reactants": "Hf71–Cl101 and Hf73–O99 formed, and O67–Hf71 and Hf69–O76 parted"}, {"state": "the settled product", "bonded_neighbours_Å": {"Hf73": "O63 2.04, O59 2.06, O66 2.12, O99 2.12, O67 2.16, F77 2.16, Cl101 2.76", "O76": "Mo98 1.68", "Mo98": "O76 1.68, O100 1.75, O99 1.78, Cl102 2.25", "Cl101": "Hf71 2.62, Hf73 2.76"}, "bader_charges_e": {"Hf73": 2.75, "O76": -0.78, "Mo98": 2.6, "Cl101": -0.72}, "gap_eV": {"r²SCAN+rVV10": 3.29, "HSE06-D3(BJ)": 4.32}, "dipole_e_Å": -0.63}], "vibrations_at_its_top": {"method": "r²SCAN+rVV10, harmonic, with imaginary wavenumbers written as negative", "moving_atoms": "Cl2HfMoO4", "zero_point_energy_less_the_reactants_eV": 0.02, "wavenumbers_per_cm": [989, 923, 738, 571, 503, 469, 412, 394, 374, 335, 265, 228, 227, 212, 208, 185, 141, 132, 131, 107, 93, 58, 30, -22]}, "positions_Å": {"the saddle": "Hf60 10.71 1.08 13.96; Hf69 10.49 -2.31 14.70; Hf73 7.54 0.27 15.42; O76 10.13 -0.28 15.72; Mo98 10.04 0.56 17.37; O99 8.47 1.27 17.31; O100 11.08 1.88 17.21; Cl101 7.94 -1.68 17.39; Cl102 10.63 -0.41 19.30", "the settled product": "O59 7.04 -0.48 13.71; O63 8.78 1.78 14.34; O66 6.32 1.93 14.91; O67 9.63 -0.52 15.09; Hf71 7.61 -4.51 15.27; Hf73 7.72 0.43 15.44; O76 11.22 0.12 17.88; F77 6.10 0.47 16.86; Hf79 12.84 3.24 15.20; Mo98 10.35 1.55 17.82; O99 8.74 1.18 17.14; O100 11.18 2.63 16.72; Cl101 7.46 -2.14 16.39; Cl102 10.19 2.46 19.87"}}, {"sort": "insertion of its Mo=O into the face's bond to F", "equation": "F* + MoO₂Cl₂ → MoO₂FCl₂*, bound by one of its O in the place of that F", "reacting_bonds": {"where_the_path's_search_began": "at a F atom bonded to one Hf", "bonds_to_form": ["Mo98–F97", "O99–Hf55"], "bonds_to_break": ["F97–Hf55"]}, "outcome": "One saddle was found on the path. Another proposed path has a saddle 0.16 eV lower in r²SCAN+rVV10, but was passed over, as its product was poorer or its other stages higher or not found.", "values": [{"quantity": "barrier, from the bound molecule to the highest saddle", "eV": {"r²SCAN+rVV10": 1.15, "HSE06-D3(BJ)": 1.55, "optB88-vdW": 1.11, "rev-vdW-DF2": 1.13, "ωB97M-V": 1.14}, "agreement": "The slab's 5 methods with dispersion span 0.44 eV, or 38% of r²SCAN+rVV10's value."}, {"quantity": "energy of the highest saddle, from the reactants apart", "eV": {"r²SCAN+rVV10": -0.35, "HSE06-D3(BJ)": -0.21, "optB88-vdW": -0.19, "rev-vdW-DF2": 0.0, "ωB97M-V": -0.23}, "agreement": "The slab's 5 methods with dispersion span 0.35 eV, or 100% of r²SCAN+rVV10's value."}, {"quantity": "reaction energy with all the products on the surface, from the reactants apart", "eV": {"r²SCAN+rVV10": -1.02, "HSE06-D3(BJ)": -0.96, "optB88-vdW": -0.84, "rev-vdW-DF2": -0.66, "ωB97M-V": -0.91}, "agreement": "The slab's 5 methods with dispersion agree on the sign, and span 0.36 eV, or 35% of r²SCAN+rVV10's value."}], "states": [{"state": "the saddle", "is": "a saddle", "energy_eV": -0.35, "lengths_Å": {"Mo98–F97": 1.98, "O99–Hf55": 2.09, "F97–Hf55": 2.55}, "angles_deg": {"Hf55–F97–Mo98": 94, "F97–Hf55–O99": 59}, "imaginary_wavenumber_per_cm": 88, "bonded_neighbours_Å": {"Hf55": "O81 1.94, O99 2.09, F72 2.05, F96 2.07, F94 2.09, F70 2.18, F97 2.55", "F97": "Mo98 1.98, Hf55 2.55", "Mo98": "O100 1.65, O99 1.80, F97 1.98, Cl102 2.32, Cl101 2.32", "O99": "Mo98 1.80, Hf55 2.09"}, "bader_charges_e": {"Hf55": 2.8, "F97": -0.7, "Mo98": 2.62, "O99": -0.99, "sum over the atoms from the gas": -0.03}, "gap_eV": {"r²SCAN+rVV10": 1.7, "HSE06-D3(BJ)": 2.66}, "dipole_e_Å": -0.41, "other_bonds_since_the_reactants": "Hf74–Cl101 formed"}, {"state": "the path's end", "is": "a minimum", "energy_eV": -1.02, "lengths_Å": {"Mo98–F97": 1.85, "O99–Hf55": 2.03, "F97–Hf55": 4.12}, "bonded_neighbours_Å": {"Hf55": "O81 1.92, O99 2.03, F72 2.00, F96 2.09, F94 2.11, F70 2.17", "F97": "Mo98 1.85", "Mo98": "O100 1.66, O99 1.82, F97 1.85, F95 2.35, Cl102 2.31, Cl101 2.49", "O99": "Mo98 1.82, Hf55 2.03"}, "bader_charges_e": {"Hf55": 2.78, "F97": -0.59, "Mo98": 2.72, "O99": -1.06, "sum over the atoms from the gas": -0.08}, "gap_eV": {"r²SCAN+rVV10": 1.86, "HSE06-D3(BJ)": 2.86}, "dipole_e_Å": -0.57, "other_bonds_since_the_reactants": "Hf74–Cl101 and F95–Mo98 formed"}]}, {"sort": "a reaction in which its Mo–Cl bond parts", "equation": "MoO₂Cl₂ → MoO₂Cl* + Cl*", "reacting_bonds": {"where_the_path's_search_began": "as in a pose that reacted while it was relaxed", "bonds_to_break": ["Mo98–Cl102"], "pairs_that_the_search_drew_together": ["Mo98–O67", "Cl102–Hf73"]}, "outcome": "One saddle was found on the path.", "values": [{"quantity": "barrier, from the bound molecule to the highest saddle", "eV": {"r²SCAN+rVV10": 1.31, "HSE06-D3(BJ)": 1.62, "optB88-vdW": 1.27, "rev-vdW-DF2": 1.29}, "agreement": "The slab's 4 methods with dispersion span 0.35 eV, or 27% of r²SCAN+rVV10's value."}, {"quantity": "energy of the highest saddle, from the reactants apart", "eV": {"r²SCAN+rVV10": -0.19, "HSE06-D3(BJ)": -0.14, "optB88-vdW": -0.03, "rev-vdW-DF2": 0.16}, "agreement": "The slab's 4 methods with dispersion disagree on the sign, and span 0.35 eV, or 184% of r²SCAN+rVV10's value."}, {"quantity": "reaction energy with all the products on the surface, from the reactants apart", "eV": {"r²SCAN+rVV10": -1.66, "HSE06-D3(BJ)": -1.71, "optB88-vdW": -1.38, "rev-vdW-DF2": -1.18}, "agreement": "The slab's 4 methods with dispersion agree on the sign, and span 0.53 eV, or 32% of r²SCAN+rVV10's value."}], "states": [{"state": "the saddle", "is": "a saddle", "energy_eV": -0.19, "lengths_Å": {"Mo98–Cl102": 2.33, "Mo98–O67": 2.69, "Cl102–Hf73": 2.8}, "imaginary_wavenumber_per_cm": 125, "bonded_neighbours_Å": {"O67": "Hf71 2.22, Hf69 2.33, Hf73 2.38, Hf49 2.69", "Hf73": "O59 1.95, O63 2.03, O76 2.14, O66 2.17, O67 2.38, F77 2.15, Cl102 2.80", "Mo98": "O100 1.67, O99 1.71, Cl101 2.23, Cl102 2.33", "Cl102": "Mo98 2.33, Hf73 2.80"}, "bader_charges_e": {"O67": -1.35, "Hf73": 2.69, "Mo98": 2.49, "Cl102": -0.53, "sum over the atoms from the gas": -0.05}, "gap_eV": {"r²SCAN+rVV10": 0.78, "HSE06-D3(BJ)": 1.72}, "dipole_e_Å": -0.05, "other_bonds_since_the_reactants": "Hf69–O100 and Hf71–O99 formed, and Hf49–O67 parted"}, {"state": "the path's end", "is": "a minimum", "energy_eV": -1.66, "lengths_Å": {"Mo98–Cl102": 3.3, "Mo98–O67": 1.74, "Cl102–Hf73": 2.46}, "bonded_neighbours_Å": {"O67": "Mo98 1.74, Hf73 2.21", "Hf73": "O63 2.04, O59 2.07, O66 2.11, O76 2.18, O67 2.21, F77 2.21, Cl102 2.46", "Mo98": "O100 1.73, O99 1.74, O67 1.74, Cl101 2.24", "Cl102": "Hf73 2.46"}, "bader_charges_e": {"O67": -1.0, "Hf73": 2.72, "Mo98": 2.62, "Cl102": -0.7, "sum over the atoms from the gas": -0.45}, "gap_eV": {"r²SCAN+rVV10": 2.49, "HSE06-D3(BJ)": 3.5}, "dipole_e_Å": -0.62, "other_bonds_since_the_reactants": "O44–Hf71, Hf69–O100 and Hf71–O99 formed, and Hf49–O67, O67–Hf69 and O67–Hf71 parted"}]}], "other_sorts_that_were_searched": [{"sort": "a swap of its Cl for the face's F", "equation": "F* + MoO₂Cl₂ → Cl* + MoO₂FCl", "outcome": "The potential ranked it behind those above, so DFT didn't follow it."}], "rates": {"about": "Rates are by transition-state theory, from each named method's energies on r²SCAN+rVV10's structures, with a value for each temperature. The spread is the range of the methods' logarithms. rev-vdW-DF2 and optB88-vdW are close kin, so their agreement shows little. Gases are ideal, with their translation, rigid rotation, symmetry number and spin. Calculated vibrations are r²SCAN+rVV10's harmonic ones, of the whole molecule and of the surface's light atoms that it engages. A small imaginary one counts as real, and any under 50 cm⁻¹ is raised to that. Estimated vibrations come from a rule of ours, which turns a gas's rigid motions into soft vibrations and is fitted to calculated ones, so their prefactors are only typical ones. On 919 calculated states, most of them outside that fit, it misses the free energy's thermal part by 12% on average (about 13-fold in a rate at 280 °C), and by far more with bulky ligands, so it's shifted to match a like calculated state where there is one. Every site is taken to cover 0.2 nm², to match the calculated one, to ignore its neighbours and to trap each molecule that strikes it while it's empty. Desorption follows from that by detailed balance. “At once” marks a constant over kT/h, about 10¹³ s⁻¹, where this theory fails and no spread is given. A reaction's rate is how fast an unreacted site is converted for good, if that were its only reaction. A product can fall back until its by-product leaves, or until a further step uses it up, which is assumed to take a second. Only the time that a site spends unreacted is counted, so a rate can exceed that step's. The rate includes the wait for a molecule, so it can't exceed the collisions, and methods that all reach that limit may still differ on the barrier. Tunnelling, other conformers and a weakly bound molecule's free gliding are left out, so the spread isn't the whole error. These are single steps on an ideal face, and not rates of growth.", "celsius": [150, 250, 350, 450], "gas_pressure_Pa": 10, "log10_collisions_with_a_site_per_second": [4.3, 4.2, 4.2, 4.1], "the_whole_molecule": {"vibrations": "calculated", "entropy_of_adsorption_J_per_mol_K_at_250_C_and_1_bar": -191, "desorption": {"log10_prefactor_per_second_at_250_C": 17.9, "arrhenius_activation_energy_eV_at_250_C": {"r²SCAN+rVV10": 1.39, "rev-vdW-DF2": 1.02, "optB88-vdW": 1.19, "HSE06-D3(BJ)": 1.65, "ωB97M-V": 1.26}, "log10_rate_constant_per_second": {"r²SCAN+rVV10": [1.4, 4.6, 6.7, 8.2], "rev-vdW-DF2": [5.7, 8.1, 9.7, 10.8], "optB88-vdW": [3.8, 6.5, 8.3, 9.6], "HSE06-D3(BJ)": [-1.7, 2.0, 4.6, 6.4], "ωB97M-V": [3.0, 5.9, 7.8, 9.1], "spread": [7.4, 6.1, 5.1, 4.4]}}, "log10_share_of_sites_taken_if_it_did_not_react": {"r²SCAN+rVV10": [0.0, -0.5, -2.5, -4.1], "rev-vdW-DF2": [-1.5, -3.9, -5.5, -6.6], "optB88-vdW": [-0.1, -2.3, -4.2, -5.5], "HSE06-D3(BJ)": [0.0, 0.0, -0.5, -2.3], "ωB97M-V": [0.0, -1.6, -3.6, -5.0], "spread": [1.5, 3.9, 5.0, 4.3]}}, "reactions": [{"equation": "MoO₂Cl₂ → MoO₂Cl* + Cl*, with one of the face's O pulled off it and onto the Mo in the product's settled form", "note": "By r²SCAN+rVV10 at 350 °C its product mostly falls back, so its rate rests on the assumed further step, and would be higher if that is quicker.", "vibrations": "calculated", "over_its_transition_state_from_the_bound_molecule": {"log10_prefactor_per_second_at_250_C": 12.9, "arrhenius_activation_energy_eV_at_250_C": {"r²SCAN+rVV10": 0.57, "rev-vdW-DF2": 0.59, "optB88-vdW": 0.53, "HSE06-D3(BJ)": 0.7, "ωB97M-V": 0.42}, "log10_rate_constant_per_second": {"r²SCAN+rVV10": [6.2, 7.5, 8.3, 9.0], "rev-vdW-DF2": [5.9, 7.2, 8.1, 8.8], "optB88-vdW": [6.6, 7.8, 8.6, 9.2], "HSE06-D3(BJ)": [4.5, 6.1, 7.2, 8.0], "ωB97M-V": [7.9, 8.9, 9.5, 10.0], "spread": [3.4, 2.8, 2.3, 2.0]}}, "log10_reverse_rate_constant_per_second": {"r²SCAN+rVV10": [0.2, 2.5, 4.1, 5.2], "rev-vdW-DF2": [0.2, 2.5, 4.1, 5.2], "optB88-vdW": [-0.1, 2.3, 3.9, 5.1], "HSE06-D3(BJ)": [-0.3, 2.1, 3.7, 4.9], "ωB97M-V": [-0.6, 1.9, 3.6, 4.8], "spread": [0.8, 0.6, 0.5, 0.4]}, "log10_rate_of_first_reaching_its_product_per_site_per_second": {"r²SCAN+rVV10": [4.3, 4.2, 4.2, 4.1], "rev-vdW-DF2": [4.0, 3.3, 2.6, 2.1], "optB88-vdW": [4.3, 4.2, 4.0, 3.6], "HSE06-D3(BJ)": [4.1, 4.2, 4.2, 4.1], "ωB97M-V": [4.3, 4.2, 4.2, 4.1], "spread": [0.3, 0.9, 1.6, 2.0]}, "log10_rate_per_site_per_second_if_it_were_the_only_reaction": {"r²SCAN+rVV10": [4.2, 4.0, 1.7, -0.3], "rev-vdW-DF2": [3.8, 0.8, -1.4, -3.0], "optB88-vdW": [4.3, 3.1, 0.5, -1.3], "HSE06-D3(BJ)": [4.0, 3.8, 2.9, 0.8], "ωB97M-V": [4.3, 4.2, 2.4, 0.2], "spread": [0.5, 3.4, 4.3, 3.8]}}, {"equation": "F* + MoO₂Cl₂ → MoO₂FCl₂*, bound by one of its O in the place of that F", "note": "By r²SCAN+rVV10 at 150 °C its product mostly falls back, so its rate rests on the assumed further step, and would be higher if that is quicker.", "vibrations": "calculated and estimated", "over_its_transition_state_from_the_bound_molecule": {"log10_prefactor_per_second_at_250_C": 12.9, "log10_rate_constant_per_second": {"r²SCAN+rVV10": [-0.8, 1.9, 3.6, 4.9], "rev-vdW-DF2": [-0.6, 2.0, 3.7, 5.0], "optB88-vdW": [-0.3, 2.2, 4.0, 5.2], "HSE06-D3(BJ)": [-5.5, -2.0, 0.4, 2.1], "ωB97M-V": [-0.7, 1.9, 3.7, 5.0], "spread": [5.2, 4.2, 3.6, 3.1]}}, "log10_rate_per_site_per_second_if_it_were_the_only_reaction": {"r²SCAN+rVV10": [-5.1, -4.5, -5.8, -6.8], "rev-vdW-DF2": [-6.5, -7.8, -8.7, -9.3], "optB88-vdW": [-5.0, -6.1, -7.3, -8.1], "HSE06-D3(BJ)": [-8.9, -7.1, -6.4, -7.2], "ωB97M-V": [-4.9, -5.5, -6.7, -7.6], "spread": [4.0, 3.3, 2.9, 2.5]}}, {"equation": "MoO₂Cl₂ → MoO₂Cl* + Cl*", "note": "By r²SCAN+rVV10 at 350 °C its product mostly falls back, so its rate rests on the assumed further step, and would be higher if that is quicker.", "vibrations": "calculated and estimated", "over_its_transition_state_from_the_bound_molecule": {"log10_prefactor_per_second_at_250_C": 12.9, "log10_rate_constant_per_second": {"r²SCAN+rVV10": [-2.7, 0.3, 2.3, 3.8], "rev-vdW-DF2": [-2.5, 0.4, 2.4, 3.9], "optB88-vdW": [-2.2, 0.7, 2.7, 4.1], "HSE06-D3(BJ)": [-6.4, -2.7, -0.2, 1.6], "spread": [4.2, 3.4, 2.9, 2.5]}}, "log10_rate_per_site_per_second_if_it_were_the_only_reaction": {"r²SCAN+rVV10": [-2.7, -0.2, -0.7, -2.3], "rev-vdW-DF2": [-4.0, -3.6, -4.6, -5.7], "optB88-vdW": [-2.3, -1.7, -2.9, -4.3], "HSE06-D3(BJ)": [-6.4, -2.7, -0.9, -2.0], "spread": [4.1, 3.4, 3.9, 3.7]}}]}, "notes_on_the_results": {"doubts": ["The face has rearranged under the bound molecule, in that 2 of its Hf–F and 1 of its Hf–O bonds parted. The binding includes that, and no barrier to it was searched for.", "D3's coefficients for Mo switch near these structures, by a step of about 0.11 eV for each such atom, so HSE06-D3(BJ)'s values are less sure."]}, "run_times": ["placing of the adsorbate's starts, by geometry alone: 4 s on 4 vCPUs (AMD EPYC).", "relaxations with a learned potential, and not DFT, 2 runs (102 atoms): 2 to 23 s each on one shared H100.", "anneals by molecular dynamics, and relaxations with a learned potential, and not DFT, 4 runs (102 atoms): 29 to 86 s each on one shared H100.", "search for poses with the learned potential PET-MAD-S 1.6.0 and D3 (102 atoms): 1,258 s on 16 vCPUs (AMD EPYC).", "r²SCAN+rVV10 relaxation, with the learned potential PET-MAD choosing the steps, 12 runs (97 to 102 atoms): 49 to 177 s each on 16 vCPUs (AMD EPYC, Intel Xeon).", "r²SCAN+rVV10 single point, with a search for lower electronic states, 16 runs (97 to 102 atoms): 121 to 729 s each on 16 vCPUs (AMD EPYC, Intel Xeon).", "r²SCAN+rVV10 relaxation of a molecule in the DFT code, with the learned potential PET-MAD choosing the steps (5 atoms): 22 s on 8 vCPUs (AMD EPYC).", "r²SCAN+rVV10 single point of a molecule in the DFT code, with a search for lower electronic states (5 atoms): 30 s on 8 vCPUs (AMD EPYC).", "search for the step's paths with the learned potential PET-MAD and D3(BJ), 3 runs (102 atoms): 2,968 to 7,692 s each on 16 vCPUs (AMD EPYC, Intel Xeon).", "first guesses at the step's saddles with the learned potential PET-MAD and D3(BJ), 3 runs (102 atoms): 265 to 326 s each on 16 vCPUs (AMD EPYC, Intel Xeon).", "searches for saddles and their ends with a learned potential, and not DFT, 9 runs (102 atoms): 20 to 218 s each on one shared H100.", "turning groups about their bonds, with no energies, 3 runs: 2 s each on 4 vCPUs (AMD EPYC).", "checks of the proposed structures with the learned potential PET-MAD and D3(BJ), 3 runs (102 atoms): 480 to 723 s each on 8 vCPUs (AMD EPYC).", "r²SCAN+rVV10 search for saddles and their ends in the DFT code, with the learned potential PET-MAD choosing the steps, 3 runs (102 atoms): 1,222 to 1,461 s each on 32 vCPUs (AMD EPYC, Intel Xeon).", "rev-vdW-DF2 single point, with a search for lower electronic states, 3 runs (97 to 102 atoms): 91 to 197 s each on 16 vCPUs (AMD EPYC, Intel Xeon).", "optB88-vdW single point, with a search for lower electronic states, 3 runs (97 to 102 atoms): 161 to 358 s each on 16 vCPUs (Intel Xeon).", "HSE06-D3(BJ) single point, with a search for lower electronic states, 3 runs (97 to 102 atoms): 919 to 1,571 s each on 16 vCPUs (Intel Xeon).", "ωB97M-V single point, with a search for lower electronic states, 3 runs (97 to 102 atoms): 3,582 to 4,756 s each on 16 vCPUs (Intel Xeon).", "rev-vdW-DF2 single point of a molecule in the DFT code, with a search for lower electronic states (5 atoms): 27 s on 8 vCPUs (AMD EPYC).", "optB88-vdW single point of a molecule in the DFT code, with a search for lower electronic states (5 atoms): 28 s on 8 vCPUs (AMD EPYC).", "HSE06-D3(BJ) single point of a molecule in the DFT code, with a search for lower electronic states (5 atoms): 42 s on 8 vCPUs (AMD EPYC).", "ωB97M-V single point of a molecule in the DFT code, with a search for lower electronic states (5 atoms): 46 s on 8 vCPUs (AMD EPYC).", "rev-vdW-DF2 single points on 3 structures in the DFT code, with a search for lower electronic states, 3 runs (102 atoms): 309 to 566 s each on 16 vCPUs (AMD EPYC, Intel Xeon).", "optB88-vdW single points on 3 structures in the DFT code, with a search for lower electronic states, 3 runs (102 atoms): 398 to 601 s each on 16 vCPUs (Intel Xeon).", "HSE06-D3(BJ) single points on 3 structures in the DFT code, with a search for lower electronic states, 3 runs (102 atoms): 1,375 to 1,926 s each on 16 vCPUs (AMD EPYC).", "ωB97M-V single points on 3 structures in the DFT code, with a search for lower electronic states, 2 runs (102 atoms): 7,665 to 17,067 s each on 16 vCPUs (Intel Xeon).", "r²SCAN+rVV10 force constants by finite differences in the DFT code, 6 runs (97 to 102 atoms): 102 to 2,792 s each on 16 vCPUs (AMD EPYC, Intel Xeon).", "r²SCAN+rVV10 force constants by finite differences in the DFT code (5 atoms): 425 s on 8 vCPUs (Intel Xeon)."]}